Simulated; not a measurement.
{"formula": "CaFe2SnO6", "space_group": "R3", "property": "magnetic ordering temperature, exchange couplings and magnons", "method": {"name": "r²SCAN linear response, with a classical Monte Carlo", "program": "The DFT code and UppASD 6.0.2", "known_error": "On insulators it came within a fifth of the measured ordering temperature for 10 of 16 in our first test, but within a quarter for only 3 of 11 in a second, where it gave 0.5 to 5 times the measured one."}, "notes": ["The spins are turned slightly, with all the electrons free to relax, and the energy is mapped on E = −Σ J e·e over pairs of unit vectors, so a positive J favours parallel spins.", "The response is on a k-mesh of 196 points, with 112 empty bands and a smearing of 0.05 eV.", "The response leaves out the U with which the crystal was relaxed.", "The Curie–Weiss temperature is much rougher than an ordering temperature, and can have the wrong sign where couplings compete.", "A coupling's neighbours are the number of such pairs that an atom of its first site has, on average.", "With the same couplings, quantum spins S would have mean-field and Curie–Weiss temperatures (S + 1)/S times as large as these classical ones.", "For Cr, Mn, Fe and Ni, r²SCAN's couplings are about 1.1 to 1.7 times too strong (judging by Alaei et al., arXiv:2504.15764). Classical spins order too low, which partly hides that in the temperature.", "An element's sites are numbered as they come in the structure.", "The values leave out spin–orbit coupling.", "The remaining notes are on the crystal's structure and ground state.", "In our tests on oxides, the gap in r²SCAN with a U missed measured ones by 0.5 eV on average, and was about as often too wide as too narrow.", "r²SCAN+U can choose the wrong magnetic order, or give one to a crystal that really has none."], "structure": {"cell": {"a": 5.319, "c": 14.091}, "sites": [["Ca", "3a", 0, 0, 0], ["Fe", "3a", 0, 0, 0.2222], ["Fe", "3a", 0, 0, 0.7252], ["Sn", "3a", 0, 0, 0.5162], ["O", "9b", 0.0268, 0.3425, 0.7918], ["O", "9b", 0.0843, 0.7288, 0.2868]], "relaxed_in": "r²SCAN+U (U = 2.5 eV on Fe)", "starting_structure": "a calculated one from the Alexandria database"}, "values": {"curie_temperature_K": 570, "mean_field_temperature_K": 787, "curie_weiss_temperature_K": -782, "model_keeps_the_order": true, "magnon_bandwidth_meV": 90, "mean_spins_with_what_they_induce_μB": {"Fe1": 4.74, "Fe2": 4.74}, "chief_couplings": [{"pair": "Fe1–Fe2", "distance_Å": 3.84, "neighbours": 3, "spins": "opposed", "J_meV": -26.3}, {"pair": "Fe1–Fe2", "distance_Å": 3.89, "neighbours": 3, "spins": "opposed", "J_meV": -41.1}, {"pair": "Fe1–Fe1", "distance_Å": 5.32, "neighbours": 6, "spins": "parallel", "J_meV": -1.2}]}, "ground_state": {"method": "r²SCAN+U", "program": "dft", "energy_above_hull_meV_per_atom": 44, "magnetic_order": "ferrimagnetic"}, "notes_on_the_results": {"notes": ["In this calculation it is an insulator.", "All of one atom's couplings add up to: Fe1 +203, Fe2 +204 meV. In such a sum each counts as positive where it favours this order. The model fades them out between 7 and 14 Å, and each sum is of the faded ones, though the chief couplings are given whole. In the model, parallel spins lie 203 meV per spin above this order, with the structure held.", "In the model this order is stable against every small turn, so no spiral, canting or other order lies lower.", "The magnons are from linear spin-wave theory without anisotropy, and long waves travel at 31 km/s.", "The remaining notes are on the crystal's structure and ground state.", "The crystal's relaxation began in space group P1 with 10 atoms in the primitive cell, and ended within 0.03 Å of the higher symmetry of space group R3.", "Its opposed Fe moments are equal, as in an antiferromagnet, and it counts as ferrimagnetic only because no symmetry relates their sites."]}, "run_times": {"this_property": ["r²SCAN single point (10 atoms, 5×5×5 k-mesh, spin-polarised, light settings): 9 s on 4 vCPUs (AMD EPYC).", "r²SCAN single point with exchange couplings (10 atoms, 196 k-points, spin-polarised): 1.7 min on 16 vCPUs (AMD EPYC).", "UppASD, classical Heisenberg Monte Carlo temperature scan with the model's ground state and spin waves (2 spins and 188 couplings per cell, supercells of some thousands of spins): 27 s on 16 vCPUs (AMD EPYC).", "Together these used 34 vCPU-minutes."]}}